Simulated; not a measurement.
{"material": "amorphous Sb₂₀Te₆₆Se₁₄", "nominal_atomic_percent": {"Sb": 20.0, "Se": 14.0, "Te": 66.0}, "how_its_cells_were_made": "A learned potential (a NEP) cooled 6 melts of about 100 atoms (starting temperature 1200 K) at 0.7 to 2.1 K/ps, under 0.3 GPa, and another, PET-MAD, annealed them. VASP, in r²SCAN+rVV10 without spin, then relaxed each glass's atoms and volume at 0 K. The melts were cooled under a load, which was chosen to bring six trial glasses near their measured densities. So fast a quench leaves more disorder than a real glass has, and the composition may really crystallise or unmix.", "cell": "Number 3 of 6. One cell's values scatter about the glass's.", "atoms_in_the_cell": {"Sb": 20, "Se": 14, "Te": 66}, "structure": {"method": "A learned potential's quench, last relaxed in r²SCAN+rVV10 by our DFT code.", "cubic_cell_side_angstrom": 15.244, "positions_angstrom": {"Sb": [[11.38, 13.12, 13.35], [2.35, 10.87, 7.12], [12.58, 12.2, 1.71], [14.47, 1.35, 11.81], [13.33, 4.47, 14.08], [2.42, 12.57, 3.34], [5.51, 14.32, 9.07], [10.97, 0.37, 1.38], [5.74, 2.92, 7.67], [9.45, 3.79, 14.41], [11.93, 0.5, 5.01], [2.23, 4.04, 13.53], [9.44, 11.17, 8.38], [14.19, 3.56, 8.7], [3.97, 5.49, 10.88], [8.16, 14.43, 5.41], [6.65, 7.38, 13.23], [3.83, 7.19, 7.26], [2.31, 1.54, 6.59], [0.21, 12.25, 14.72]], "Se": [[2.76, 5.79, 0.15], [10.17, 13.09, 1.96], [12.23, 12.84, 10.92], [11.64, 3.34, 0.57], [0.25, 11.25, 3.62], [5.85, 11.79, 11.42], [13.2, 0.2, 2.81], [7.98, 8.03, 11.02], [2.28, 6.66, 9.26], [4.32, 7.72, 12.15], [3.13, 1.74, 4.09], [3.92, 11.74, 5.24], [3.33, 3.84, 7.29], [10.83, 13.24, 5.09]], "Te": [[6.31, 4.53, 13.22], [14.08, 7.31, 8.98], [5.51, 0.81, 13.81], [6.32, 5.55, 9.24], [8.26, 12.24, 11.93], [11.45, 4.22, 6.72], [12.28, 10.69, 14.48], [0.1, 2.46, 14.58], [12.99, 1.03, 9.07], [13.48, 14.61, 14.45], [11.2, 13.23, 7.7], [7.28, 12.03, 6.73], [7.32, 12.11, 15.02], [6.87, 4.4, 5.28], [2.97, 8.13, 3.31], [11.92, 10.2, 10.51], [6.12, 11.42, 2.27], [1.72, 9.51, 14.21], [2.48, 13.93, 0.04], [13.11, 5.0, 3.11], [9.75, 1.65, 3.63], [5.05, 8.58, 1.23], [8.94, 5.4, 6.93], [6.09, 3.03, 2.05], [4.92, 11.3, 13.8], [9.61, 9.4, 12.51], [6.1, 7.13, 3.45], [8.36, 5.57, 1.08], [8.83, 9.4, 1.11], [11.48, 7.14, 9.95], [3.96, 1.97, 0.6], [0.97, 14.75, 4.44], [8.9, 2.32, 8.38], [0.5, 8.89, 2.26], [10.56, 7.25, 0.82], [10.66, 9.11, 6.71], [0.59, 4.45, 3.32], [12.3, 3.14, 11.81], [2.91, 15.2, 12.81], [14.71, 13.35, 6.34], [0.46, 12.57, 11.95], [4.84, 1.53, 10.22], [9.44, 9.56, 3.95], [4.57, 9.72, 8.37], [14.28, 10.08, 8.76], [0.4, 5.79, 12.06], [4.0, 4.14, 3.83], [8.08, 1.53, 0.25], [1.48, 7.95, 5.98], [8.48, 0.9, 12.19], [1.2, 2.83, 10.29], [6.8, 9.19, 5.14], [11.32, 6.96, 12.88], [12.33, 9.65, 3.01], [15.05, 2.86, 6.07], [13.13, 10.08, 5.79], [5.39, 0.18, 6.46], [12.81, 6.28, 5.52], [8.65, 15.1, 9.63], [2.78, 13.05, 9.11], [6.78, 14.15, 2.98], [0.38, 6.09, 1.03], [0.2, 14.58, 8.68], [14.69, 8.12, 13.37], [2.47, 10.67, 11.7], [7.85, 3.6, 10.94]]}}, "density": {"method": "The volume that VASP's r²SCAN+rVV10 gave after the learned potential's quench.", "known_error": "It was about 4% under the measured density in 32 chalcogenide glasses and films.", "g_per_cm3": 5.61}, "thermal_conductivity": {"method": "Calculated by the harmonic theory of Allen and Feldman, in r²SCAN+rVV10 without spin, by our plane-wave PAW DFT code. That relaxed the cell's atoms again at its volume, to 0.003 eV/Å, and found its force constants by perturbation theory, at 300 eV and Γ. They were interpolated to 4×4×4 wavevectors. The long-ranged forces of the Born charges are left out in this cell, where the filled and empty levels at that k-point, which may be a defect's, lie within 0.5 eV, and the levels there are smeared by 0.05 eV. A mode's diffusivity sums its couplings to the others by the heat flux, and we gave that sum's delta function a Gaussian's standard deviation of 0.26 meV, which is four spacings of the lower half of the modes. The modes have Bose–Einstein statistics, and the structure is frozen at every temperature. Anharmonicity, the long free paths of sound waves, any electrons' heat and a film's interfaces are left out.", "known_error": "It usually reads low, and it failed its check on changes. For about 35 chalcogenide glasses and films at room temperature, it gave a median of about 0.75 of the measured value, and 0.6 to 1.15 for eight in ten. Most bulk selenides read about 0.7, as did Ge₂Sb₂Te₅, the best-measured film, while one laboratory's films and two Te-rich glasses mostly read high. It followed the changes among bulk Ge–Ga–Se glasses, but among like tellurides it did worse than assuming none. Other temperatures are unchecked, and many such glasses soften or crystallise below 600 K.", "cautions": ["Some of these results are doubtful; see the notes after them."], "at_300_k_w_per_m_k": 0.141, "along_x_y_and_z_at_300_k_w_per_m_k": [0.149, 0.126, 0.147], "by_temperature_w_per_m_k": {"100 K": 0.134, "150 K": 0.138, "200 K": 0.139, "250 K": 0.14, "300 K": 0.141, "400 K": 0.141, "500 K": 0.141, "600 K": 0.141}, "notes_on_the_results": {"cautions": ["In this cell, some interpolated modes away from Γ are imaginary, and are left out."]}}, "notes_on_the_results": {"remarks": ["2 of the 6 melts showed Bragg peaks at first, and ended amorphous only when cooled again, faster."]}, "run_times": ["r²SCAN+rVV10 relaxation, perturbation theory and Allen–Feldman sums in our DFT code (100 atoms): 3,474 s on 16 vCPUs (AMD EPYC)."]}